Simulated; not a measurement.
{"formula": "ZrGeTeSe3", "space_group": "Cmc2_1", "property": "orbital make-up of the electronic states", "method": {"name": "r²SCAN+rVV10, with Löwdin's projections of the states", "program": "our DFT code", "known_error": "In our tests on 61 crystals, our DFT code and VASP agreed within 0.05 eV on a centre and 1 point on a share nine times in ten, but another choice of orbitals often changes a share by 10 to 60% of itself, and typically moves a centre by 0.1 eV, or by 0.3 for an early metal's d and 0.7 for a metal's p."}, "notes": ["Our DFT code projects the states on free atoms' orbitals, made orthogonal by Löwdin's method, and our own script averages over energy, so counts and shares are approximate.", "A shell's centre is the mean energy of the middle 80% of its filled states, over all its element's atoms, and its marks are the means around their 10% and 90% points. Its count includes its share of the bonds, so a formally empty shell has one too.", "Energies are from the valence-band top, and states are counted down to −17 eV. A shell may have gaps between its marks, so its centre is a mean and needn't be a level. Weight in a distant band can pull a mark far out, and the centre too.", "The shares of the highest filled and the lowest empty state are means over any states that are degenerate with them. Those within 0.3 eV can differ, since a flatter band nearby can outweigh that state.", "The rest of the states lies in shells that aren't named, such as most elements' outer s, or in no orbital, as between the atoms. Most metals' empty p shells aren't projected on, so their neighbours' counts and shares take in part of that weight.", "These states are calculated without spin–orbit coupling, which would split Se 4p and Te 5p.", "The remaining notes are on the crystal's structure and ground state.", "Without spin–orbit coupling, a narrow gap in r²SCAN+rVV10 of a compound of Sb, Te, Hg or Tl can be too wide as well as too narrow."], "values": {"filled_shells": {"Zr 4d": {"electrons_per_atom": 2.9, "centre_eV": null, "lower_mark_eV": null, "upper_mark_eV": -1.1}, "Ge 4s": {"electrons_per_atom": 1.6, "centre_eV": -8.13, "lower_mark_eV": -12.9, "upper_mark_eV": -2.9}, "Ge 4p": {"electrons_per_atom": 2.4, "centre_eV": null, "lower_mark_eV": null, "upper_mark_eV": -1.2}, "Te 5s": {"electrons_per_atom": 1.8, "centre_eV": -10.94, "lower_mark_eV": -12.5, "upper_mark_eV": -6.1}, "Te 5p": {"electrons_per_atom": 4.2, "centre_eV": -2.54, "lower_mark_eV": -6.0, "upper_mark_eV": -0.9}, "Se 4p": {"electrons_per_atom": 4.3, "centre_eV": -3.24, "lower_mark_eV": -5.5, "upper_mark_eV": -1.4}}, "shares_within_0.3_eV_of_the_valence_band_top_percent": {"Se 4p": 37, "Te 5p": 26, "Zr 4d": 21, "Ge 4p": 10, "Ge 4s": 5, "the rest": 2}, "shares_within_0.3_eV_of_the_conduction_band_bottom_percent": {"Zr 4d": 58, "Se 4p": 26, "Ge 4p": 4, "Te 5p": 2, "Ge 4s": 2, "Te 5s": 1, "the rest": 7}, "shares_of_the_highest_filled_state_percent": {"Se 4p": 41, "Te 5p": 25, "Zr 4d": 20, "Ge 4p": 7, "Ge 4s": 5, "the rest": 1}, "shares_of_the_lowest_empty_state_percent": {"Zr 4d": 61, "Se 4p": 25, "Ge 4p": 3, "Ge 4s": 2, "Te 5p": 2, "Te 5s": 1, "the rest": 6}}, "structure": {"cell": {"a": 3.82, "b": 16.163, "c": 10.479}, "sites": [["Zr", "4a", 0, 0.154, 0], ["Ge", "4a", 0, 0.2768, 0.194], ["Te", "4a", 0, 0.1117, 0.7153], ["Se", "4a", 0, 0.2332, 0.4192], ["Se", "4a", 0, 0.3958, 0.6766], ["Se", "4a", 0, 0.4676, 0.4803]], "relaxed_in": "r²SCAN+rVV10", "starting_structure": "a calculated one from the Open Quantum Materials Database"}, "ground_state": {"method": "r²SCAN+rVV10", "program": "our DFT code", "energy_above_hull_meV_per_atom": 43, "magnetic_order": "none"}, "notes_on_the_results": {"notes": ["Part of Zr 4d lies far down, among the s bands, which pull its lower mark down to −9.0 eV, and can pull its centre too, which comes out at −2.92 eV, so neither is given as a value.", "Part of Ge 4p lies far down, among the s bands, which pull its lower mark down to −11.6 eV, and can pull its centre too, which comes out at −3.98 eV, so neither is given as a value."]}, "run_times": {"this_property": ["Our DFT code, r²SCAN+rVV10 single point with density of states (12 atoms, 192 k-points, 1,350-point k-mesh for the density of states): 1.7 min on 16 vCPUs (AMD EPYC)."]}}